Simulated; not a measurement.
{"series": "Ions by the loss of Br from GeMe₃₋ₙBrₙ, in the gas", "what_changes": "the number of Me ligands that Br replaces, n", "about": "These values are gathered from the members' own records, and the series may have further members that aren't given here. A pair of members is compared in the methods that have both. The methods disagree on it if two put it in opposite orders, each by more than any stated margin, and it's otherwise too close to tell if one is within that margin. Signs are counted likewise. A percentage is null where the mean size is within the margin. Agreement between methods doesn't show that they're right.", "quantities": [{"quantity": "the threshold at 0 K of dissociative attachment, with the electron on what is lost, in eV", "methods_and_checks": ["A threshold is the least energy that an electron has to bring for the parts at rest, with no barrier or resonance calculated, and a negative one means that the step gives out energy. Single points in PySCF, in a triple-zeta basis with diffuse functions (quadruple zeta for CCSD(T)), on ωB97X-D3(BJ) structures, with a shared spin–orbit shift and, unless the value is vertical, zero-point energy. A member may never have been made. Each ion has the lowest form that any start reached. Other isomers weren't searched for, and may lie lower. Thresholds of attachment aren't checked against measurements."], "members": [{"member": "e⁻ + GeMe2Br → GeMe2 + Br⁻", "note": "GeMe2 keeps 1 imaginary mode, of up to 65i cm⁻¹, which pushing the atoms that way didn't remove.", "ωB97M-V": -0.78, "PBE0-D3(BJ)": -0.55, "r²SCAN-D4": -0.51, "B2GP-PLYP-D3(BJ)": -0.64, "CCSD(T)": -0.76}, {"member": "e⁻ + GeMeBr2 → GeMeBr + Br⁻", "ωB97M-V": -1.29, "PBE0-D3(BJ)": -1.06, "r²SCAN-D4": -1.02, "B2GP-PLYP-D3(BJ)": -1.15, "CCSD(T)": -1.27}, {"member": "e⁻ + GeBr3 → GeBr2 + Br⁻", "ωB97M-V": -1.85, "PBE0-D3(BJ)": -1.65, "r²SCAN-D4": -1.62, "B2GP-PLYP-D3(BJ)": -1.74, "CCSD(T)": -1.84}], "agreement": {"margin": 0.05, "all methods": {"on_each_member's_sign": {"agree": 3, "disagree": 0}, "on_each_pair's_order": {"agree": 3, "disagree": 0}}, "PBE0-D3(BJ) against ωB97M-V": {"on_each_member's_sign": {"agree": 3, "disagree": 0}, "on_each_pair's_order": {"agree": 3, "disagree": 0}, "mean_difference": 0.22, "mean_absolute_difference_as_percent_of_the_mean_size": 16.8, "mean_absolute_difference_in_changes_between_members_as_percent_of_their_mean_size": 2.8}, "r²SCAN-D4 against ωB97M-V": {"on_each_member's_sign": {"agree": 3, "disagree": 0}, "on_each_pair's_order": {"agree": 3, "disagree": 0}, "mean_difference": 0.257, "mean_absolute_difference_as_percent_of_the_mean_size": 19.6, "mean_absolute_difference_in_changes_between_members_as_percent_of_their_mean_size": 3.7}, "B2GP-PLYP-D3(BJ) against ωB97M-V": {"on_each_member's_sign": {"agree": 3, "disagree": 0}, "on_each_pair's_order": {"agree": 3, "disagree": 0}, "mean_difference": 0.13, "mean_absolute_difference_as_percent_of_the_mean_size": 9.9, "mean_absolute_difference_in_changes_between_members_as_percent_of_their_mean_size": 2.8}, "CCSD(T) against ωB97M-V": {"on_each_member's_sign": {"agree": 3, "disagree": 0}, "on_each_pair's_order": {"agree": 3, "disagree": 0}, "mean_difference": 0.0167, "mean_absolute_difference_as_percent_of_the_mean_size": 1.3, "mean_absolute_difference_in_changes_between_members_as_percent_of_their_mean_size": 0.9}}}, {"quantity": "the threshold at 0 K of dissociative ionisation, in eV", "methods_and_checks": ["A threshold is the least energy that an electron has to bring for the parts at rest, with no barrier or resonance calculated, and a negative one means that the step gives out energy. Single points in PySCF, in a triple-zeta basis with diffuse functions (quadruple zeta for CCSD(T)), on ωB97X-D3(BJ) structures, with a shared spin–orbit shift and, unless the value is vertical, zero-point energy. A member may never have been made. Each ion has the lowest form that any start reached. Other isomers weren't searched for, and may lie lower. The check that follows covers only the members that are marked as within it. On 16 measured thresholds of dissociative ionisation (of halomethanes, three hydrides and three carbonyls), ωB97M-V is off by a mean of 0.25 eV (2.1%), which passes the limit of 3% that was set beforehand, as do its trends."], "members": [{"member": "e⁻ + GeMe2Br → GeMe2⁺ + Br + 2 e⁻", "ωB97M-V": 10.29, "PBE0-D3(BJ)": 10.44, "r²SCAN-D4": 10.54, "B2GP-PLYP-D3(BJ)": 10.4, "CCSD(T)": 10.46}, {"member": "e⁻ + GeMeBr2 → GeMeBr⁺ + Br + 2 e⁻", "ωB97M-V": 10.6, "PBE0-D3(BJ)": 10.74, "r²SCAN-D4": 10.81, "B2GP-PLYP-D3(BJ)": 10.69, "CCSD(T)": 10.71}, {"member": "e⁻ + GeBr3 → GeBr2⁺ + Br + 2 e⁻", "ωB97M-V": 11.01, "PBE0-D3(BJ)": 11.15, "r²SCAN-D4": 11.21, "B2GP-PLYP-D3(BJ)": 11.08, "CCSD(T)": 11.08}], "agreement": {"margin": 0.05, "all methods": {"on_each_member's_sign": {"agree": 3, "disagree": 0}, "on_each_pair's_order": {"agree": 3, "disagree": 0}}, "PBE0-D3(BJ) against ωB97M-V": {"on_each_member's_sign": {"agree": 3, "disagree": 0}, "on_each_pair's_order": {"agree": 3, "disagree": 0}, "mean_difference": 0.143, "mean_absolute_difference_as_percent_of_the_mean_size": 1.3, "mean_absolute_difference_in_changes_between_members_as_percent_of_their_mean_size": 1.4}, "r²SCAN-D4 against ωB97M-V": {"on_each_member's_sign": {"agree": 3, "disagree": 0}, "on_each_pair's_order": {"agree": 3, "disagree": 0}, "mean_difference": 0.22, "mean_absolute_difference_as_percent_of_the_mean_size": 2.1, "mean_absolute_difference_in_changes_between_members_as_percent_of_their_mean_size": 6.9}, "B2GP-PLYP-D3(BJ) against ωB97M-V": {"on_each_member's_sign": {"agree": 3, "disagree": 0}, "on_each_pair's_order": {"agree": 3, "disagree": 0}, "mean_difference": 0.09, "mean_absolute_difference_as_percent_of_the_mean_size": 0.8, "mean_absolute_difference_in_changes_between_members_as_percent_of_their_mean_size": 5.6}, "CCSD(T) against ωB97M-V": {"on_each_member's_sign": {"agree": 3, "disagree": 0}, "on_each_pair's_order": {"agree": 3, "disagree": 0}, "mean_difference": 0.117, "mean_absolute_difference_as_percent_of_the_mean_size": 1.1, "mean_absolute_difference_in_changes_between_members_as_percent_of_their_mean_size": 13.9}}}, {"quantity": "the threshold at 0 K of dissociative attachment, with the electron on what remains, in eV", "methods_and_checks": ["A threshold is the least energy that an electron has to bring for the parts at rest, with no barrier or resonance calculated, and a negative one means that the step gives out energy. Single points in PySCF, in a triple-zeta basis with diffuse functions (quadruple zeta for CCSD(T)), on ωB97X-D3(BJ) structures, with a shared spin–orbit shift and, unless the value is vertical, zero-point energy. A member may never have been made. Each ion has the lowest form that any start reached. Other isomers weren't searched for, and may lie lower. Thresholds of attachment aren't checked against measurements."], "members": [{"member": "e⁻ + GeMe2Br → GeMe2⁻ + Br", "ωB97M-V": 1.98, "PBE0-D3(BJ)": 2.13, "r²SCAN-D4": 2.13, "B2GP-PLYP-D3(BJ)": 2.1, "CCSD(T)": 1.96}, {"member": "e⁻ + GeMeBr2 → GeMeBr⁻ + Br", "ωB97M-V": 0.85, "PBE0-D3(BJ)": 1.04, "r²SCAN-D4": 1.08, "B2GP-PLYP-D3(BJ)": 0.99, "CCSD(T)": 0.85}, {"member": "e⁻ + GeBr3 → GeBr2⁻ + Br", "ωB97M-V": -0.24, "PBE0-D3(BJ)": -0.04, "r²SCAN-D4": 0.01, "B2GP-PLYP-D3(BJ)": -0.1, "CCSD(T)": -0.22}], "agreement": {"margin": 0.05, "all methods": {"on_each_member's_sign": {"agree": 2, "disagree": 0, "too_close_to_tell": 1}, "on_each_pair's_order": {"agree": 3, "disagree": 0}}, "PBE0-D3(BJ) against ωB97M-V": {"on_each_member's_sign": {"agree": 2, "disagree": 0, "too_close_to_tell": 1}, "on_each_pair's_order": {"agree": 3, "disagree": 0}, "mean_difference": 0.18, "mean_absolute_difference_as_percent_of_the_mean_size": 17.6, "mean_absolute_difference_in_changes_between_members_as_percent_of_their_mean_size": 2.3}, "r²SCAN-D4 against ωB97M-V": {"on_each_member's_sign": {"agree": 2, "disagree": 0, "too_close_to_tell": 1}, "on_each_pair's_order": {"agree": 3, "disagree": 0}, "mean_difference": 0.21, "mean_absolute_difference_as_percent_of_the_mean_size": 20.5, "mean_absolute_difference_in_changes_between_members_as_percent_of_their_mean_size": 4.5}, "B2GP-PLYP-D3(BJ) against ωB97M-V": {"on_each_member's_sign": {"agree": 3, "disagree": 0}, "on_each_pair's_order": {"agree": 3, "disagree": 0}, "mean_difference": 0.133, "mean_absolute_difference_as_percent_of_the_mean_size": 13.0, "mean_absolute_difference_in_changes_between_members_as_percent_of_their_mean_size": 0.9}, "CCSD(T) against ωB97M-V": {"on_each_member's_sign": {"agree": 3, "disagree": 0}, "on_each_pair's_order": {"agree": 3, "disagree": 0}, "mean_difference": 0.0, "mean_absolute_difference_as_percent_of_the_mean_size": 1.3, "mean_absolute_difference_in_changes_between_members_as_percent_of_their_mean_size": 1.8}}}]}